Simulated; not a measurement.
{"formula": "CrNi2Pt9", "space_group": "P4/mmm", "property": "electric field gradients and quadrupole couplings", "method": {"name": "r²SCAN", "program": "our DFT code", "known_error": "In our tests on 74 crystals, none a known magnet or with a U, 83 quadrupole couplings lay typically 10% from the measured ones, but small ones can be far off, and in four salts with nearly degenerate d orbitals Fe's Mössbauer splittings were mostly 1.6 to 3 times too large."}, "notes": ["The gradients are for atoms at rest. Vzz is the tensor's principal value of largest size. A coupling is the size of eQVzz/h, for the isotope's tabulated quadrupole moment Q (Stone, IAEA, INDC(NDS)-0833, 2021). A site's number counts its element's sites in the structure's order. The gradients are calculated with harder PAW data than usual, which can change the gradients at elements other than Pt by about a tenth.", "Spin–orbit coupling is left out, which can move the gradients at and beside Pt. In our tests it moved some heavy elements' by next to nothing, and Bi's in Bi₂Se₃ by over half.", "The gradients are those of the magnetic state, whose order, uneven filling of the orbitals or slight distortion can give a site a gradient or an asymmetry that the structure's symmetry forbids. Where it makes a site's atoms differ, the largest is given. An NQR line leaves out the hyperfine field of that order, which would split it.", "The remaining notes are on the crystal's structure and ground state.", "r²SCAN puts the magnetic metals Cr, Fe and Co too low in energy beside many of their compounds, so one that has been made can seem unstable, most of all where that element is among its competing phases.", "r²SCAN can give a metal moments that are too large, or that the real one lacks, and can choose the wrong order."], "caution": "Some of these results are doubtful; see the notes after them.", "values": {"sites": {"Cr": {"Vzz_1e21_V_per_m2": 0.16, "asymmetry": 0.0, "isotope": "53Cr", "quadrupole_coupling_size_MHz": 0.591, "highest_NQR_line_MHz": 0.296}, "Ni": {"Vzz_1e21_V_per_m2": null}}}, "structure": {"cell": {"a": 3.87, "c": 11.584}, "sites": [["Cr", "1a", 0, 0, 0], ["Ni", "2g", 0, 0, 0.3356], ["Pt", "1c", 0.5, 0.5, 0], ["Pt", "2e", 0, 0.5, 0.5], ["Pt", "2h", 0.5, 0.5, 0.3347], ["Pt", "4i", 0, 0.5, 0.169]], "relaxed_in": "r²SCAN", "starting_structure": "a calculated one from the Alexandria database"}, "ground_state": {"method": "r²SCAN", "program": "our DFT code", "energy_above_hull_meV_per_atom": 11, "magnetic_order": "antiferromagnetic"}, "notes_on_the_results": {"notes": ["In 10²¹ V/m², Vzz comes out as −0.59 (asymmetry 0.00) at Ni. That isn't given as a value, since it changes much with the k-points.", "By Löwdin's projections, Pt1's d orbitals hold 8.97 electrons, and dxy + dx²−y² − (dxz + dyz)/2 − dz² is +0.07, with z along the axis of Vzz; Pt2's d orbitals hold 8.96 electrons, and dxy + dx²−y² − (dxz + dyz)/2 − dz² is +0.10, with z along the axis of Vzz; Pt4's d orbitals hold 8.96 electrons, and dxy + dx²−y² − (dxz + dyz)/2 − dz² is +0.08, with z along the axis of Vzz. These counts move charge from anions to cations, so they compare only between sites with like neighbours, and to about 0.03 electron. A positive imbalance makes Vzz more positive, but uneven p orbitals, which aren't counted, often outweigh it.", "The gradient at Pt1, Pt2, Pt3 and Pt4 is what is left of large parts that cancel. In our repeats of gradients over 0.3 × 10²¹ V/m² that passed our other checks, our DFT code's and VASP's sizes differed by over a quarter at 3 of 36 sites of Pd and 12 of 55 of Pt.", "At Cr, a coarser mesh of k-points may change the gradient by up to a quarter, or by 0.04 × 10²¹ V/m² where it is small."]}, "run_times": {"this_property": ["Our DFT code, r²SCAN single point with electric field gradients, 2 runs (24 atoms, spin-polarised, 800 eV cutoff): 2.1 min (243 k-points) and 4.8 min (576 k-points) on 16 vCPUs (AMD EPYC).", "Our DFT code, r²SCAN single point (24 atoms, 243 k-points, spin-polarised): 73 s on 16 vCPUs (AMD EPYC).", "Together these used 2.2 vCPU-hours."]}}